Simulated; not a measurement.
{"fragment": "CH3C(CH)O", "formula": "C3H4O", "face": "Cu(111)", "about": "Part of a network of reactions for the thermal atomic layer deposition of Cu on itself. The slab was cut from the crystal at rev-vdW-DF2's lattice (a = 3.608 Å), and is 6.2 Å thick, with its lowest 50% of atoms held. In rev-vdW-DF2's tests of this slab with Cl, CO and an adatom, a finer k-mesh than the energies' moved an energy of adsorption by up to 0.02 eV (1.4%), a wider cell (where the site was the same) by 0.03 eV (2.2%), and more held layers by 0.04 eV (3.0%), where the percentages are of those energies' mean size.", "method": "Plane-wave PAW DFT. rev-vdW-DF2 made the structures and vibrations, from starts that learned potentials proposed, and r²SCAN+rVV10, optB88-vdW and RPBE are single points on those structures. optB88-vdW is close kin to rev-vdW-DF2, so their agreement shows little, and RPBE has no dispersion, so it binds large fragments too weakly. A star marks what is adsorbed. Each fragment is alone in its cell on a clean face, where a film that grows is crowded and rough. Energies are electronic, with no zero-point energy unless they say so. The slab is Cu64, with its lowest 32 atoms held, in a cell of 0.90 nm² by 25 Å, with a dipole correction. Its k-mesh is 2×2 shifted for structures and 4×4 shifted for energies, which are extrapolated from a Gaussian smearing of 0.2 eV. Each energy had a search for lower electronic states. rev-vdW-DF2's also tested for a magnet, and the other methods have spin only where it found one. Free molecules and solids were relaxed in rev-vdW-DF2 too, in cells and meshes of their own, and each method has one cutoff for them and the slab. Atoms count as bonded within 1.22 times the sum of their covalent radii plus 0.1 Å, and hollows of different stacking aren't told apart. Wavenumbers are with the slab held still, so by the reduced mass the stretch of a bond to one of its atoms is too low, by up to about half where that atom is much the lighter.", "search": "The learned potential PET-MAD relaxed 112 starts, which were made by docking it at random sites. It then tried 64 changes to the lowest. Another learned potential relaxed 144 more starts. DFT relaxed 3 of the proposed structures.", "known_errors": ["Against 9 binding energies of H, O and small molecules on Ru, Rh and Ir, derived from measurements, the mean absolute error was 0.33 eV (29% of the mean size) in rev-vdW-DF2, 0.49 (43%) in r²SCAN+rVV10, 0.33 (29%) in optB88-vdW and 0.29 (25%) in RPBE. In rev-vdW-DF2, all of them were too strong. RPBE's error is mostly that of NH₃ and two alkanes, which it binds too weakly or not at all. In rev-vdW-DF2, 7 differences between them of over 0.2 eV (0.61 on average) were 25% off, and 100% had the right sign. So rev-vdW-DF2 missed our pass mark (0.2 eV and 25%, with differences under 50% off and 85% right in sign). Trends between faces are barely tested. No measured case had a halogen, a precursor or a large ligand, or was on Mo or a compound.", "A random 75 early fragments were searched again, about three times as hard and from another seed. In rev-vdW-DF2 that found a state over 0.1 eV lower (3% of a mean formation energy) in 6 of them, by at most 0.8 eV. The larger ones among them had had about 50 to 65 starts on PET-MAD, where later ones have 112."], "formation_energy_eV": {"reaction": "3 CH4(g) + H2O(g) → CH3C(CH)O* + 5 H2(g)", "rev-vdW-DF2": 3.5, "r²SCAN+rVV10": 3.59, "optB88-vdW": 3.43, "RPBE": 4.68, "range": "1.25 eV, 33% of their mean size (0.16 eV without RPBE)", "signs": "agree"}, "in_rev-vdW-DF2": {"bonded": "C to 3 Cu; O to 1 Cu", "bonds_to_the_slab_Å": {"C1–Cu(s)": [2.02, 2.04, 2.32], "O8–Cu(s)": [1.97]}, "own_bonds_Å": {"C1–H2": 1.1, "C1–C3": 1.42, "C3–C4": 1.51, "C4–H5": 1.1, "C4–H6": 1.1, "C4–H7": 1.1, "C3–O8": 1.29}, "bader_charge_e": -0.73, "bader_charges_e": {"C1": -0.46, "H2": 0.01, "C3": 0.75, "C4": 0.02, "H5": 0.03, "H6": 0.03, "H7": 0.01, "O8": -1.12}, "work_function_eV": {"clean": 5.02, "with_it": 4.58}, "d_band_centre_of_the_bonded_atoms_when_clean_eV": -2.44, "largest_move_of_a_slab_atom_Å": 0.09, "wavenumbers_cm-1": "34 66 85 123 216 263 280 526 549 613 729 879 986 995 1124 1273 1339 1361 1418 1431 2924 2949 3008 3050", "structure_Å": "C1 0.00 0.00 1.54; H2 0.83 0.45 2.10; C3 -1.02 -0.48 2.40; C4 -0.91 -0.30 3.90; H5 -1.78 0.27 4.25; H6 -0.95 -1.29 4.38; H7 0.01 0.21 4.20; O8 -2.08 -1.10 2.01; Cu(s) 1.51 0.90 0.02; Cu(s) 0.28 -1.34 0.05; Cu(s) -1.03 0.96 0.06; Cu(s) -2.36 -1.34 0.08"}, "run_times": ["a search for a fragment's poses with the learned potential PET-MAD (72 atoms): 489 s on 16 vCPUs (Intel Xeon).", "relaxations with a learned potential, and not DFT (72 atoms): 21 s on one shared H100.", "rev-vdW-DF2 relaxation of a slab, 4 runs (64 to 72 atoms): 33 to 335 s each on 16 vCPUs (AMD EPYC, Intel Xeon).", "rev-vdW-DF2 single point on a slab, with a search for lower electronic states, 3 runs (64 to 72 atoms): 22 to 372 s each on 16 vCPUs (AMD EPYC, Intel Xeon).", "r²SCAN+rVV10 single point on a slab, with a search for lower electronic states, 2 runs (64 to 72 atoms): 210 to 235 s each on 16 vCPUs (AMD EPYC).", "optB88-vdW single point on a slab, with a search for lower electronic states, 2 runs (64 to 72 atoms): 73 to 83 s each on 16 vCPUs (AMD EPYC, Intel Xeon).", "RPBE single point on a slab, with a search for lower electronic states, 2 runs (64 to 72 atoms): 50 to 91 s each on 16 vCPUs (AMD EPYC, Intel Xeon).", "rev-vdW-DF2 force constants of an adsorbate by finite differences in the DFT code, 2 runs (72 atoms): 346 to 1,272 s each on 16 vCPUs (AMD EPYC, Intel Xeon)."]}